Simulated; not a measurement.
{"formula": "La2NiGeO6", "space_group": "C2/m", "property": "orbital make-up of the electronic states", "method": {"name": "r²SCAN+U (U = 2.4 eV on Ni), with Löwdin's projections of the states", "program": "our DFT code", "known_error": "In our tests on eleven compounds of Cr to Ni, VASP's U, which acts on other orbitals than our DFT code's, gave the d states 1 to 9 points more of the valence edge, in one made the lowest empty state another band's, and moved the d states' centre up by up to 0.4 eV and the anion's p down by up to 0.6 in the five where those were compared, while another choice of orbitals often changes a share by 10 to 60% of itself."}, "notes": ["Our DFT code projects the states on free atoms' orbitals, made orthogonal by Löwdin's method, and our own script averages over energy, so counts and shares are approximate.", "A shell's centre is the mean energy of the middle 80% of its filled states, over all its element's atoms, and its marks are the means around their 10% and 90% points. Its count includes its share of the bonds, so a formally empty shell has one too.", "What a shell has below the lowest energy that is counted, as in the 2s bands of N, O and F, is left out, so its count can be short.", "Energies are from the valence-band top, and states are counted down to −12 eV, or −17 for Ge 4s. A shell may have gaps between its marks, so its centre is a mean and needn't be a level. Weight in a distant band can pull a mark far out, and the centre too.", "The U lowers the filled states of the shell that it acts on and raises the empty ones, so these figures depend on its size.", "The shares of the highest filled and the lowest empty state are means over any states that are degenerate with them. Those within 0.3 eV can differ, since a flatter band nearby can outweigh that state.", "The rest of the states lies in shells that aren't named, such as most elements' outer s, or in no orbital, as between the atoms. Most metals' empty p shells aren't projected on, so their neighbours' counts and shares take in part of that weight.", "The d shell of La is wide enough to take in part of the neighbours' states, so its weight in the filled states can be too high.", "The f shell of La is empty in the free atom, so its count is mixed in from other states, and its weight in the filled states depends much on the projection.", "r²SCAN puts the empty f levels of La too low, so their share of the lowest empty states can be too high.", "The remaining notes are on the crystal's structure and ground state.", "In our tests on oxides of divalent Mn or Ni, the gap in r²SCAN with a U was mostly too narrow, by up to 1.8 eV.", "r²SCAN+U can choose the wrong magnetic order, or give one to a crystal that really has none."], "structure": {"cell": {"a": 9.505, "b": 5.469, "c": 5.549, "beta": 125.39}, "sites": [["La", "4i", 0.2498, 0, 0.7443], ["Ni", "2a", 0, 0, 0], ["Ge", "2d", 0, 0.5, 0.5], ["O", "4i", 0.2611, 0, 0.1871], ["O", "8j", 0.0405, 0.2583, 0.3028]], "relaxed_in": "r²SCAN+U (U = 2.4 eV on Ni)", "starting_structure": "a calculated one from the Alexandria database"}, "values": {"filled_shells": {"La 5d": {"electrons_per_atom": 1.1, "centre_eV": -2.87, "lower_mark_eV": -5.1, "upper_mark_eV": -1.1}, "La 4f": {"electrons_per_atom": 0.2, "centre_eV": -2.0, "lower_mark_eV": -4.4, "upper_mark_eV": -0.8}, "Ni 3d": {"electrons_per_atom": 8.2, "centre_eV": -2.64, "lower_mark_eV": -5.0, "upper_mark_eV": -0.7}, "Ge 4s": {"electrons_per_atom": 0.6, "centre_eV": -7.74, "lower_mark_eV": -9.3, "upper_mark_eV": -4.9}, "Ge 4p": {"electrons_per_atom": 0.9, "centre_eV": -4.82, "lower_mark_eV": -5.8, "upper_mark_eV": -2.4}, "O 2p": {"electrons_per_atom": 4.9, "centre_eV": -2.48, "lower_mark_eV": -5.4, "upper_mark_eV": -0.7}}, "shares_within_0.3_eV_of_the_valence_band_top_percent": {"O 2p": 71, "Ni 3d": 23, "La 5d": 1, "La 4f": 1, "the rest": 3}, "shares_within_0.3_eV_of_the_conduction_band_bottom_percent": {"Ni 3d": 74, "O 2p": 8, "Ge 4s": 7, "La 4f": 3, "La 5d": 2, "Ge 4p": 1, "the rest": 5}, "shares_of_the_highest_filled_state_percent": {"O 2p": 72, "Ni 3d": 25, "La 5d": 1, "La 4f": 1, "the rest": 2}, "shares_of_the_lowest_empty_state_percent": {"Ni 3d": 74, "Ge 4s": 10, "O 2p": 8, "La 4f": 2, "La 5d": 1, "the rest": 5}}, "ground_state": {"method": "r²SCAN+U", "program": "our DFT code", "energy_above_hull_meV_per_atom": 0, "magnetic_order": "antiferromagnetic"}, "run_times": {"this_property": ["Our DFT code, r²SCAN+U single point with density of states (20 atoms, 100 k-points, 700-point k-mesh for the density of states, spin-polarised): 2.2 min on 16 vCPUs (AMD EPYC)."]}}